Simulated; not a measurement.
{"formula": "MnTiF6", "space_group": "Fm-3m", "property": "band gap and magnetic moments under pressure", "method": {"name": "r²SCAN+U (U = 1.7 eV on Mn and 1.4 eV on Ti), from cells of slightly less and more volume with the shape and atoms relaxed, at 0 K", "program": "dft", "known_error": "In our tests of r²SCAN on nine mostly stiff crystals without moments, the gap's dE/d ln V was on average 1.0 eV from the measured one and its dE/dP 7 meV per GPa, though a soft crystal's error per GPa can be many times that, and those tests say nothing of a magnet's slopes."}, "notes": ["The remaining notes are on the crystal's structure and ground state.", "In our tests on five chlorides and bromides, the gap in r²SCAN with a U was up to 1.5 eV too narrow. We have tested no fluoride, whose gap may be several eV too narrow.", "r²SCAN+U can choose the wrong magnetic order, or give one to a crystal that really has none."], "caution": "Some of these results are doubtful; see the notes after them.", "structure": {"cell": {"a": 7.951}, "sites": [["Mn", "4a", 0, 0, 0], ["Ti", "4b", 0.5, 0.5, 0.5], ["F", "24e", 0.2643, 0, 0]], "relaxed_in": "r²SCAN+U (U = 1.7 eV on Mn and 1.4 eV on Ti)", "starting_structure": "a calculated one from the Alexandria database"}, "values": {"gap_slope_with_pressure_meV_per_GPa": -89.4, "gap_slope_with_log_volume_eV": 7.21, "least_direct_gap_slope_with_log_volume_eV": 7.17, "log_moment_slope_with_log_volume": 0.06, "hydrostatic_bulk_modulus_GPa": 80.6}, "ground_state": {"method": "r²SCAN+U", "program": "dft", "energy_above_hull_meV_per_atom": 5, "band_gap_eV": 2.84, "magnetic_order": "antiferromagnetic"}, "notes_on_the_results": {"notes": ["With 2% less and more volume (steps of 0.02 in ln V), and the shape and atoms relaxed, in the same magnetic order, the pressure changes by +1.69 and −1.53 GPa, which is a bulk modulus of 80.6 GPa.", "The r²SCAN+U gap changes by −144 meV when squeezed and by +145 meV when stretched, so dE/d ln V is 7.21 eV and dE/dP is −89.4 meV per GPa.", "The least direct gap changes by −143 meV when squeezed and by +144 meV when stretched, so its dE/d ln V is 7.17 eV and its dE/dP is −88.9 meV per GPa.", "The integral of the spin density's size, which is 0.62 μB per atom, changes by −0.12% when squeezed and by +0.11% when stretched, so d ln m/d ln V is 0.06.", "Its elastic constants didn't settle whether the structure is mechanically stable, and these results are for it with its symmetry kept.", "The remaining notes are on the crystal's structure and ground state.", "The crystal lies 5 meV per atom above another structure of this formula, one from our own calculations in space group R-3."]}, "run_times": {"this_property": ["r²SCAN+U relaxation in a fixed cell, 5 runs (16 atoms, 196 k-points, spin-polarised): from 11 s (1 step) to 18 s (3 steps) on 16 vCPUs (AMD EPYC), summing to 80 s.", "r²SCAN+U single point with band energies, 3 runs (16 atoms, 196 k-points, bands at 27 k-points, spin-polarised): 10 to 12 s each on 16 vCPUs (AMD EPYC), summing to 32 s.", "Together these used 30 vCPU-minutes."]}}